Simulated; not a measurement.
{"material": "amorphous La₆₂Hf₃₁Si₇ oxide", "family": "amorphous high-κ oxides", "design": {"base": "La", "second": "Hf", "second_percent": 31, "third": "Si", "third_percent": 7, "fourth": null, "fourth_percent": 0, "nitrogen": 0}, "nominal_atomic_percent": {"Hf": 11.52, "La": 23.05, "O": 62.83, "Si": 2.6}, "method": "One cell of this glass, which learned potentials quenched from the melt and DFT then relaxed. One cell's values scatter about the glass's. Springs kept the hot anions from pairing. So fast a quench leaves more disorder than a real glass has, and the composition may really crystallise or unmix. VASP then calculated the cells in r²SCAN+rVV10 at one k-point, without spin. A cell counts as relaxed if no force is over 0.15 eV/Å. A learned potential proposes how the ions follow a strain or a field, and directions in which it slides are pinned. That can leave one cell's modulus a fifth too high. The moduli are Voigt's averages, an upper bound. Neighbours are counted within 1.32 times the cation's usual distance to its three nearest anions, and their means are over the cations. The mean bond length averages each kind of bond's median. The formation energy is from the elements' crystals and molecules, whose runs had their own cutoff and k-meshes, with no correction. The electrons' responses are plain r²SCAN's. The spectrum is of independent electrons on a finer mesh, with the empty bands raised by HSE06's shift. Tauc's line is fitted where α is 30,000 to 200,000 per cm, and no gap is given where it ends well below the cells' lowest transitions. The index is at 633 nm, from ε∞ in a finite field, with that spectrum's dispersion.", "check_against_measurements": {"summary": "Against measurements on dense films and bulk glasses of oxides and oxynitrides, this method's mean error, and its root-mean-square error in a change, were: density 1% low and 5% (45 cases); Young's modulus 18% low and 21% (29 cases); index 1% high and 3% (34 cases); dielectric constant κ 3% low and 37% (76 cases); Tauc gap 13% low and 23% (31 cases, and 1 with no value). Over amorphous materials of all sorts, they were 1% high and 2% for 50 bond lengths, and 1% high and 13% for 53 coordination numbers. No formation energy or thermal conductivity was compared.", "properties": {"density": {"bar": "met", "least_change_taken_as_resolved": "12%"}, "Young's modulus": {"bar": "missed, with an error in a change of 21% (23% among films), against a bar of 11% and 64% for predicting no change", "least_change_taken_as_resolved": "26%"}, "refractive index": {"bar": "missed, with an error in a change of 4.1% among films, against a bar of 3.5% and 19% for predicting no change", "least_change_taken_as_resolved": "7%"}, "dielectric constant κ": {"bar": "missed, with an error in a change of 37% (45% among films), against a bar of 15% and 90% for predicting no change", "least_change_taken_as_resolved": "57%"}, "Tauc gap": {"bar": "missed, with an error in a change of 23%, against a bar of 9% and 39% for predicting no change", "least_change_taken_as_resolved": "26%"}, "mean bond length": {"bar": "missed, with an error in a change of 2.7% among films, against a bar of 2% and 22% for predicting no change", "least_change_taken_as_resolved": "4%"}, "mean coordination number": {"bar": "missed, with an error in a change of 13% (15% among films), against a bar of 10% and 69% for predicting no change", "least_change_taken_as_resolved": "17%"}}}, "known_limit": "In the comparison with measurements, five of nine films with much La or Zr had a calculated κ of 1.6 to 1.8 times the measured one, though two of LaLuO₃ had a third too little. So a rise in κ that comes from adding either may not be real.", "atoms_in_the_cell": {"Hf": 11, "La": 22, "O": 61, "Si": 3}, "density_g_per_cm3": 7.074, "youngs_modulus_gpa": 105.235, "mean_coordination": 6.667, "mean_bond_length_angstrom": 2.343, "formation_energy_ev_per_atom": -3.724, "static_dielectric_constant": 26.709, "refractive_index": 2.05, "tauc_gap_ev": 5.264, "bulk_modulus_gpa": 105.865, "shear_modulus_gpa": 39.434, "electronic_dielectric_constant": 4.083, "hse06_gap_between_levels_at_gamma_ev": 4.987, "failures": [], "structure_from_the_learned_potential": {"cubic_cell_side_angstrom": 11.276, "positions_angstrom": {"Hf": [[6.073, 10.304, 1.958], [3.757, 2.147, 7.113], [6.008, 8.12, 7.265], [7.115, 8.148, 4.01], [0.294, 5.214, 9.395], [9.815, 4.143, 3.841], [7.72, 1.092, 10.719], [4.161, 2.417, 3.312], [6.653, 0.873, 7.703], [0.104, 1.225, 3.777], [1.007, 7.452, 0.395]], "La": [[4.035, 10.463, 5.017], [3.896, 6.886, 3.752], [5.316, 7.614, 0.144], [7.4, 5.391, 9.328], [1.025, 1.625, 9.584], [9.059, 7.161, 1.308], [9.742, 6.513, 6.788], [6.314, 4.443, 5.798], [7.81, 1.295, 3.736], [6.374, 4.642, 1.903], [2.786, 9.927, 1.725], [3.462, 5.983, 8.478], [0.4, 9.043, 8.638], [9.175, 10.059, 6.0], [4.75, 2.913, 10.364], [9.591, 2.657, 7.151], [10.299, 10.396, 0.626], [1.681, 4.438, 5.498], [0.56, 7.878, 4.094], [9.854, 3.467, 0.441], [3.988, 10.576, 9.401], [2.492, 4.648, 1.229]], "O": [[10.695, 3.329, 9.365], [4.768, 0.175, 7.19], [3.344, 1.634, 9.048], [7.344, 0.555, 1.431], [5.749, 2.683, 7.481], [0.627, 10.705, 10.236], [10.836, 0.363, 7.164], [8.205, 4.598, 7.226], [4.418, 8.403, 8.507], [10.937, 8.512, 6.228], [8.378, 3.462, 4.897], [4.601, 0.316, 2.885], [5.074, 5.23, 9.962], [1.999, 10.649, 7.542], [7.288, 6.154, 0.315], [4.456, 3.134, 1.352], [2.059, 2.238, 2.766], [7.027, 10.033, 7.933], [8.254, 1.568, 8.747], [10.785, 5.632, 4.703], [9.058, 7.928, 3.618], [0.46, 5.192, 7.395], [9.717, 6.042, 9.112], [1.325, 7.045, 9.508], [6.388, 6.216, 3.89], [7.173, 7.903, 9.246], [5.021, 10.04, 0.251], [2.211, 6.598, 5.295], [10.06, 2.469, 2.645], [0.544, 8.879, 1.81], [3.508, 4.33, 3.731], [2.76, 0.87, 0.391], [3.763, 1.697, 5.166], [6.946, 10.253, 3.979], [8.141, 10.245, 10.406], [9.686, 1.257, 11.144], [5.818, 6.164, 7.394], [2.541, 9.134, 3.917], [9.376, 9.089, 8.308], [7.775, 8.012, 6.027], [1.61, 1.962, 7.068], [7.912, 0.955, 6.127], [4.525, 5.992, 1.52], [0.695, 0.368, 1.945], [1.732, 6.544, 2.198], [5.216, 8.425, 5.465], [10.535, 8.274, 10.953], [9.866, 0.046, 4.054], [6.053, 2.952, 3.71], [0.085, 5.54, 0.257], [7.314, 3.095, 11.091], [3.594, 4.147, 6.949], [5.906, 0.836, 9.724], [2.258, 4.412, 9.923], [8.937, 4.918, 2.212], [7.269, 8.627, 1.731], [2.83, 8.281, 0.101], [0.9, 2.695, 0.516], [11.101, 2.836, 4.983], [1.301, 0.213, 5.082], [4.887, 8.75, 2.649]], "Si": [[1.662, 1.543, 1.337], [7.999, 9.31, 9.106], [1.116, 0.43, 6.677]]}}, "structure_relaxed_by_dft": {"cubic_cell_side_angstrom": 11.259, "positions_angstrom": {"Hf": [[6.08, 10.298, 1.941], [3.745, 2.132, 7.098], [5.997, 8.112, 7.275], [7.065, 8.153, 4.01], [0.299, 5.191, 9.358], [9.825, 4.116, 3.828], [7.719, 1.11, 10.701], [4.16, 2.397, 3.293], [6.642, 0.881, 7.704], [0.121, 1.204, 3.757], [0.989, 7.438, 0.395]], "La": [[4.057, 10.443, 4.986], [3.888, 6.877, 3.743], [5.308, 7.587, 0.077], [7.39, 5.352, 9.311], [0.993, 1.585, 9.563], [9.035, 7.149, 1.34], [9.708, 6.5, 6.76], [6.267, 4.426, 5.794], [7.813, 1.296, 3.731], [6.365, 4.635, 1.902], [2.787, 9.903, 1.709], [3.44, 5.99, 8.427], [0.38, 9.023, 8.616], [9.143, 10.044, 5.985], [4.722, 2.935, 10.326], [9.588, 2.663, 7.142], [10.261, 10.376, 0.64], [1.698, 4.422, 5.464], [0.563, 7.885, 4.109], [9.854, 3.469, 0.438], [3.967, 10.574, 9.405], [2.497, 4.649, 1.241]], "O": [[10.667, 3.319, 9.335], [4.753, 0.191, 7.167], [3.321, 1.634, 9.036], [7.364, 0.557, 1.439], [5.734, 2.692, 7.504], [0.639, 10.662, 10.25], [10.811, 0.364, 7.175], [8.19, 4.596, 7.214], [4.416, 8.385, 8.544], [10.915, 8.507, 6.225], [8.366, 3.493, 4.882], [4.578, 0.321, 2.86], [5.055, 5.263, 9.934], [1.988, 10.639, 7.564], [7.279, 6.145, 0.318], [4.454, 3.127, 1.341], [2.051, 2.248, 2.759], [6.993, 10.026, 7.934], [8.249, 1.56, 8.738], [10.789, 5.626, 4.67], [9.029, 7.936, 3.634], [0.447, 5.147, 7.363], [9.71, 6.039, 9.086], [1.321, 7.034, 9.475], [6.37, 6.205, 3.897], [7.167, 7.88, 9.232], [4.999, 10.006, 0.266], [2.242, 6.595, 5.333], [10.057, 2.444, 2.632], [0.518, 8.845, 1.815], [3.516, 4.326, 3.724], [2.784, 0.857, 0.387], [3.738, 1.704, 5.145], [6.929, 10.263, 3.992], [8.108, 10.236, 10.408], [9.69, 1.247, 11.111], [5.796, 6.158, 7.367], [2.542, 9.127, 3.892], [9.354, 9.103, 8.296], [7.753, 8.011, 6.032], [1.604, 1.962, 7.053], [7.898, 0.967, 6.124], [4.512, 5.993, 1.501], [0.722, 0.342, 1.935], [1.715, 6.53, 2.216], [5.203, 8.421, 5.476], [10.498, 8.252, 10.934], [9.861, 0.025, 4.031], [6.048, 2.931, 3.704], [0.1, 5.52, 0.251], [7.332, 3.117, 11.065], [3.604, 4.134, 6.918], [5.896, 0.839, 9.726], [2.26, 4.407, 9.894], [8.921, 4.899, 2.206], [7.271, 8.638, 1.72], [2.822, 8.239, 0.102], [0.909, 2.683, 0.501], [11.094, 2.816, 4.971], [1.298, 0.188, 5.077], [4.941, 8.76, 2.731]], "Si": [[1.677, 1.534, 1.327], [7.977, 9.302, 9.1], [1.107, 0.425, 6.669]]}}, "run_times": ["melt and quench on the learned potential PET-MAD-S 1.6 (with VASP's single points, to correct its pressure), 6 runs (97 to 102 atoms): 7,494 to 15,521 s each on 4 vCPUs (AMD EPYC).", "r²SCAN+rVV10 relaxation in VASP, 6 runs (97 to 102 atoms): 461 to 1,648 s each on 16 vCPUs (AMD EPYC, Intel Xeon).", "r²SCAN response to a field in VASP, 4 runs (97 to 102 atoms): 1,958 to 4,751 s each on 16 vCPUs (AMD EPYC, Intel Xeon).", "r²SCAN+rVV10 force constants in VASP, 4 runs (97 to 102 atoms): 927 to 1,208 s each on 16 vCPUs (AMD EPYC, Intel Xeon).", "r²SCAN+rVV10 elastic constants in VASP, 6 runs (97 to 102 atoms): 1,790 to 5,021 s each on 16 vCPUs (AMD EPYC, Intel Xeon).", "HSE06 levels in VASP, 4 runs (97 to 102 atoms): 339 to 633 s each on 16 vCPUs (AMD EPYC, Intel Xeon).", "r²SCAN optical spectrum in VASP, 4 runs (97 to 102 atoms): 994 to 2,278 s each on 16 vCPUs (AMD EPYC, Intel Xeon).", "r²SCAN response to a field in VASP (again, by damped steps, as the Born charges had missed their sum rule) (102 atoms): 2,635 s on 16 vCPUs (Intel Xeon)."]}